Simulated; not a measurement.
{"formula": "Na4BaBr6", "space_group": "Cmcm", "property": "refractive index and optical absorption", "method": {"name": "r²SCAN+rVV10 by independent particles, moved to HSE06's gap, without excitons, local fields, phonons or spin–orbit coupling", "program": "dft", "known_error": "In our tests on 54 crystals with direct gaps over 1.2 eV, it missed the refractive index measured below the gap by 3% on average, while Abbe numbers were about a quarter too high, and absorption near the edge was often only half the measured."}, "notes": ["The onsets rest on HSE06's gap, which is too narrow in such halides, and leave out excitons, which lower a real edge and so take back part of that error. In our tests on five, that gap lay from 1.5 eV under the measured edge of absorption to 0.3 above it.", "Coordinates of k are in the reciprocal axes of the conventional cell.", "The remaining notes are on the crystal's structure and ground state.", "The gap of a halide in r²SCAN+rVV10 is typically 25 to 35% too narrow, by our tests."], "caution": "Some of these results are doubtful; see the notes after them.", "values": {"refractive_index_at_long_wavelengths": 1.74, "electronic_permittivity": 3.02, "refractive_index_at_589_nm": 1.77, "refractive_index_at_589_nm_by_polarisation": {"along a": 1.78, "along b": 1.77, "along c": 1.76}, "birefringence_at_long_wavelengths": 0.016, "birefringence_at_589_nm": 0.017, "abbe_number": 36, "onset_of_direct_absorption_at_1_per_μm_eV": 5.67, "onset_above_band_gap_eV": 0.21, "onset_of_direct_absorption_at_10_per_μm_eV": 6.06, "direct_absorption_at_589_nm_per_μm": 0, "efficiency_of_an_ideal_solar_cell_0.5_μm_thick_by_direct_absorption_percent": 0.0}, "structure": {"cell": {"a": 4.317, "b": 13.681, "c": 21.107}, "sites": [["Na", "8f", 0, 0.0936, 0.1233], ["Na", "8f", 0, 0.3606, 0.0383], ["Ba", "4c", 0, 0.8392, 0.25], ["Br", "4a", 0, 0, 0], ["Br", "4c", 0, 0.1675, 0.25], ["Br", "8f", 0, 0.2686, 0.5885], ["Br", "8f", 0, 0.4534, 0.1603]], "relaxed_in": "r²SCAN+rVV10", "starting_structure": "a calculated one from the Alexandria database"}, "ground_state": {"method": "r²SCAN+rVV10", "program": "dft", "energy_above_hull_meV_per_atom": 20, "magnetic_order": "none"}, "notes_on_the_results": {"notes": ["Every transition is moved up by 0.63 eV, which makes the least direct gap 5.51 eV, as in HSE06. The band gap in HSE06 is 5.46 eV, and without phonons nothing is absorbed between the two.", "The transition across r²SCAN+rVV10's least direct gap, at the zone-boundary point k = (0, 1, 0), is weak: its Kane energy 2|p|²/m is 0.01 eV, as a mean over polarisations (0.00 along a, 0.00 along b and 0.04 along c). That is summed over the 2 transitions within about 0.03 eV of the lowest. The first transition at that point whose mean Kane energy is 1 eV or more lies 0.27 eV higher.", "The polarisations' onsets lie close together: their spread, from where one reaches 1 per μm to where all do, is 0.07 eV.", "Up to 13 eV, the mean ε₂, smoothed by 0.1 eV, has peaks of 4.8 at 8.7 eV and 4.3 at 10.8 eV.", "Spin–orbit coupling, which is left out, narrows the least direct gap by 0.17 eV, and may move the onsets by as much."]}, "run_times": {"this_property": ["HSE06 single point with band energies (22 atoms, 12 k-points, bands at 3 k-points): 25 s on 16 vCPUs (Intel Xeon).", "r²SCAN+rVV10 single point with independent-particle optics (22 atoms, 40 k-points, 20-point k-mesh for the optics, 209 bands, k·p interpolation between the k-points): 2.0 min on 4 vCPUs (Intel Xeon).", "r²SCAN+rVV10 single point with independent-particle optics (22 atoms, 40 k-points, 1 k-point for the optics, 71 empty bands): 29 s on 16 vCPUs (Intel Xeon).", "Together these used 22 vCPU-minutes."]}}